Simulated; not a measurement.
{"formula": "MgNiGe2O6", "space_group": "C2/c", "property": "Bader charges", "method": {"name": "r²SCAN+U (U = 2.4 eV on Ni), with Bader's analysis of the density", "program": "our DFT code", "known_error": "In our tests on over 100 crystals, our DFT code's and VASP's mean charges of an element differed by 0.01 e in the median, and by about 0.3 e at most, in perchlorates, where our DFT code's match a calculation with all the electrons."}, "notes": ["A Bader charge is not an oxidation state: in a salt it's usually smaller, and in an alloy it also counts how the atoms share the space.", "Our own script averages the atoms' charges, and gives any maximum of the density on a bond between two like atoms of a non-metal or metalloid to those atoms.", "The remaining notes are on the crystal's structure and ground state.", "In our tests on oxides of divalent Mn or Ni, the gap in r²SCAN with a U was mostly too narrow, by up to 1.8 eV.", "r²SCAN+U can choose the wrong magnetic order, or give one to a crystal that really has none."], "values": {"mean_charges_e": {"Mg": 1.77, "Ni": 1.38, "Ge": 2.45, "O": -1.34}, "mean_basin_volumes_Å3": {"Mg": 4.7, "Ni": 8.7, "Ge": 7.8, "O": 13.2}}, "structure": {"cell": {"a": 9.601, "b": 8.891, "c": 5.153, "beta": 100.7}, "sites": [["Mg", "4e", 0, 0.2328, 0.25], ["Ni", "4e", 0, 0.5913, 0.25], ["Ge", "8f", 0.199, 0.0947, 0.7936], ["O", "8f", 0.1162, 0.4095, 0.1306], ["O", "8f", 0.1173, 0.2439, 0.6186], ["O", "8f", 0.1383, 0.0704, 0.1017]], "relaxed_in": "r²SCAN+U (U = 2.4 eV on Ni)", "starting_structure": "a calculated one from the Materials Project"}, "ground_state": {"method": "r²SCAN+U", "program": "our DFT code", "energy_above_hull_meV_per_atom": 13, "magnetic_order": "antiferromagnetic"}, "run_times": {"this_property": ["Our DFT code, r²SCAN+U single point with Bader charges (40 atoms, 96 k-points, spin-polarised): 77 s on 16 vCPUs (AMD EPYC)."]}}